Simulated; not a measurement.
{"formula": "Rb2Cu(SO4)2·6H2O", "space_group": "P2_1/c", "property": "orbital make-up of the electronic states", "method": {"name": "r²SCAN+U (U = 3 eV on Cu), with Löwdin's projections of the states", "program": "our DFT code", "known_error": "In our tests on eleven compounds of Cr to Ni, VASP's U, which acts on other orbitals than our DFT code's, gave the d states 1 to 9 points more of the valence edge, in one made the lowest empty state another band's, and moved the d states' centre up by up to 0.4 eV and the anion's p down by up to 0.6 in the five where those were compared, while another choice of orbitals often changes a share by 10 to 60% of itself."}, "notes": ["Our DFT code projects the states on free atoms' orbitals, made orthogonal by Löwdin's method, and our own script averages over energy, so counts and shares are approximate.", "A shell's centre is the mean energy of the middle 80% of its filled states, over all its element's atoms, and its marks are the means around their 10% and 90% points. Its count includes its share of the bonds, so a formally empty shell has one too.", "What a shell has below the lowest energy that is counted, as in the 2s bands of N, O and F, is left out, so its count can be short.", "Energies are from the valence-band top, and states are counted down to −12 eV, or −17 for Rb 4p. A shell may have gaps between its marks, so its centre is a mean and needn't be a level. Weight in a distant band can pull a mark far out, and the centre too.", "The U lowers the filled states of the shell that it acts on and raises the empty ones, so these figures depend on its size.", "The shares of the highest filled and the lowest empty state are means over any states that are degenerate with them. Those within 0.3 eV can differ, since a flatter band nearby can outweigh that state.", "The rest of the states lies in shells that aren't named, such as most elements' outer s, or in no orbital, as between the atoms. Most metals' empty p shells aren't projected on, so their neighbours' counts and shares take in part of that weight.", "These states are calculated without spin–orbit coupling, which would split Rb 4p.", "The remaining notes are on the crystal's structure and ground state.", "In our tests on ten oxides and oxychlorides of divalent Cu, the gap in r²SCAN with a U missed measured ones by 0.4 eV on average, and was from 1.0 too narrow to 0.4 too wide.", "r²SCAN+U can choose the wrong magnetic order, or give one to a crystal that really has none."], "caution": "The crystal's structure or ground state is in some doubt; see the notes after the results.", "structure": {"cell": {"a": 6.218, "b": 12.291, "c": 9.214, "beta": 105.06}, "sites": [["Rb", "4e", 0.3478, 0.1504, 0.619], ["Cu", "2a", 0, 0, 0], ["H", "4e", 0.0088, 0.6907, 0.6687], ["H", "4e", 0.0839, 0.1253, 0.2317], ["H", "4e", 0.0768, 0.6004, 0.7905], ["H", "4e", 0.3106, 0.6397, 0.5331], ["H", "4e", 0.3148, 0.0924, 0.1987], ["H", "4e", 0.326, 0.5596, 0.4026], ["S", "4e", 0.2735, 0.6382, 0.11], ["O", "4e", 0.0253, 0.1161, 0.8077], ["O", "4e", 0.0548, 0.6697, 0.1348], ["O", "4e", 0.1592, 0.1134, 0.1517], ["O", "4e", 0.2416, 0.5729, 0.9718], ["O", "4e", 0.2868, 0.5633, 0.4997], ["O", "4e", 0.4, 0.5717, 0.2397], ["O", "4e", 0.405, 0.7374, 0.1001]], "relaxed_in": "r²SCAN+U (U = 3 eV on Cu)", "starting_structure": "a measured one from the Crystallography Open Database"}, "values": {"filled_shells": {"Rb 4p": {"electrons_per_atom": 6.0, "centre_eV": -8.44, "lower_mark_eV": -8.6, "upper_mark_eV": -8.1}, "Cu 3d": {"electrons_per_atom": 9.2, "centre_eV": -3.01, "lower_mark_eV": -5.3, "upper_mark_eV": -1.0}, "H 1s": {"electrons_per_atom": 0.4, "centre_eV": -7.17, "lower_mark_eV": -8.6, "upper_mark_eV": -4.3}, "S 3p": {"electrons_per_atom": 1.2, "centre_eV": -5.86, "lower_mark_eV": -7.3, "upper_mark_eV": -4.0}, "O 2p": {"electrons_per_atom": 5.0, "centre_eV": -3.27, "lower_mark_eV": -7.3, "upper_mark_eV": -0.5}}, "shares_within_0.3_eV_of_the_valence_band_top_percent": {"O 2p": 64, "Cu 3d": 33, "the rest": 3}, "shares_within_0.3_eV_of_the_conduction_band_bottom_percent": {"Cu 3d": 75, "O 2p": 20, "the rest": 5}, "shares_of_the_highest_filled_state_percent": {"O 2p": 60, "Cu 3d": 37, "the rest": 3}, "shares_of_the_lowest_empty_state_percent": {"Cu 3d": 75, "O 2p": 19, "the rest": 5}, "other_spins_edge_below_the_valence_band_top_eV": 0.24, "other_spins_edge_above_the_conduction_band_bottom_eV": 2.7, "top_and_bottom_have_opposite_spins": false}, "ground_state": {"method": "r²SCAN+U", "program": "our DFT code", "energy_above_hull_meV_per_atom": 0, "magnetic_order": "ferromagnetic", "kind_of_order_is_decided_in_this_method": false}, "notes_on_the_results": {"notes": ["The highest energy at which Rb 4p holds most of the states is −8.26 eV, and the next band begins 0.20 eV above that.", "The remaining notes are on the crystal's structure and ground state.", "The magnetic order is undecided, since the lowest states are too close to rank with confidence.", "The electrons with a U may settle in several states, and this is the lowest that a search found in this cell."]}, "run_times": {"this_property": ["Our DFT code, r²SCAN+U single point with density of states (62 atoms, 36 k-points, 315-point k-mesh for the density of states, spin-polarised): 5.4 min on 16 vCPUs (Intel Xeon)."]}}